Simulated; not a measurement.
{"formula": "CsPuH2Br8", "space_group": "P-1", "property": "Bader charges", "method": {"name": "r²SCAN+rVV10, with Bader's analysis of the density", "program": "our DFT code", "known_error": "In our tests on over 100 crystals, our DFT code's and VASP's mean charges of an element differed by 0.01 e in the median, and by about 0.3 e at most, in perchlorates, where our DFT code's match a calculation with all the electrons."}, "notes": ["Sites are numbered by element in the order of the structure's list, and are given only where an element's atoms differ by 0.05 e or more.", "A Bader charge is not an oxidation state: in a salt it's usually smaller, and in an alloy it also counts how the atoms share the space.", "Our own script averages the atoms' charges, and gives any maximum of the density on a bond between two like atoms of a non-metal or metalloid to those atoms.", "The values leave out spin–orbit coupling.", "The remaining notes are on the crystal's structure and ground state.", "A partly filled 5f shell has several states in r²SCAN, and a calculation can end in one that is up to 0.1 eV per atom above the lowest, with another gap and another ranking of the magnetic orders.", "r²SCAN puts the filled 5f levels of plutonium too high and the empty ones too low, so the real gap may be much wider than r²SCAN's, as it was by 1.5 to 2 eV in our tests of three dioxides.", "r²SCAN+rVV10 can choose the wrong magnetic order, or give one to a crystal that really has none."], "caution": "The crystal's structure or ground state is in some doubt; see the notes after the results.", "structure": {"cell": {"a": 6.786, "b": 6.678, "c": 9.397, "alpha": 91.41, "beta": 61.28, "gamma": 81.5}, "sites": [["Cs", "1a", 0, 0, 0], ["Pu", "1b", 0, 0, 0.5], ["H", "2i", 0.4518, 0.3914, 0.7232], ["Br", "2i", 0.3219, 0.7774, 0.5508], ["Br", "2i", 0.0032, 0.3211, 0.672], ["Br", "2i", 0.324, 0.1113, 0.2252], ["Br", "2i", 0.3229, 0.4517, 0.897]], "relaxed_in": "r²SCAN+rVV10", "starting_structure": "a calculated one from the Alexandria database"}, "values": {"mean_charges_e": {"Cs": 0.87, "Pu": 2.04, "H": 0.19, "Br": -0.41}, "charges_of_unlike_sites_e": {"Br1": -0.49, "Br2": -0.46, "Br3": -0.49, "Br4": -0.21}, "mean_basin_volumes_Å3": {"Cs": 38.6, "Pu": 17.9, "H": 5.2, "Br": 37.5}}, "ground_state": {"method": "r²SCAN+rVV10", "program": "our DFT code", "energy_above_hull_meV_per_atom": 42, "magnetic_order": "antiferromagnetic"}, "notes_on_the_results": {"notes": ["The remaining notes are on the crystal's structure and ground state.", "The crystal's relaxation moved far from the starting structure.", "The crystal's strongest bonds, judged by their lengths, formed layers before its relaxation, and now form a three-dimensional network.", "The ground state's moments on plutonium are the spins alone, without the orbital moments that spin–orbit coupling brings. The real moments on plutonium, and their order, may be quite different, or they may vanish."]}, "run_times": {"this_property": ["Our DFT code, r²SCAN+rVV10 single point with Bader charges (24 atoms, 60 k-points, spin-polarised): 3.8 min on 16 vCPUs (Intel Xeon)."]}}